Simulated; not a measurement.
{"formula": "Tm2SiO5", "space_group": "P2_1/c", "property": "electric field gradients and quadrupole couplings", "method": {"name": "r²SCAN", "program": "our DFT code", "known_error": "In our tests on 74 crystals, 83 quadrupole couplings of various elements lay typically 10% from the measured ones, and within 25% four times in five, though small ones can be far off."}, "notes": ["The gradients are for atoms at rest. Vzz is the tensor's principal value of largest size. A coupling is the size of eQVzz/h, for the isotope's tabulated quadrupole moment Q (Stone, IAEA, INDC(NDS)-0833, 2021). A site's number counts its element's sites in the structure's order.", "Any hyperfine field from the 4f moments of Tm is left out.", "The remaining notes are on the crystal's structure and ground state.", "A real form can lie above another if it is made at high pressure or temperature. DFT can also misrank two forms, as r²SCAN puts rutile above anatase, and hcp Co above bcc.", "Tm is calculated as trivalent, with its 4f electrons held in the core, so their moment and levels are left out. Its PAW file is pslibrary's, regenerated with an added f projector that was set by agreement with VASP.", "Tm's empty 4f level may really lie below the conduction band, and narrow the gap.", "The gap in r²SCAN is usually too narrow, unless a real 4f level lies inside it."], "caution": "Some of these results are doubtful; see the notes after them.", "structure": {"cell": {"a": 9.001, "b": 6.679, "c": 6.599, "beta": 103.45}, "sites": [["Tm", "4e", 0.031, 0.1211, 0.2315], ["Tm", "4e", 0.3623, 0.1404, 0.0296], ["Si", "4e", 0.2985, 0.5937, 0.0128], ["O", "4e", 0.1104, 0.1201, 0.931], ["O", "4e", 0.1141, 0.6416, 0.9837], ["O", "4e", 0.2888, 0.0654, 0.3176], ["O", "4e", 0.3644, 0.0597, 0.7028], ["O", "4e", 0.3975, 0.7076, 0.5106]], "relaxed_in": "r²SCAN", "starting_structure": "a measured one from the Crystallography Open Database"}, "values": {"sites": {"Tm1": {"Vzz_1e21_V_per_m2": null}, "Tm2": {"Vzz_1e21_V_per_m2": null}, "Si": {"Vzz_1e21_V_per_m2": 2.98, "asymmetry": 0.86}, "O1": {"Vzz_1e21_V_per_m2": 1.22, "asymmetry": 0.47, "Vzz_axis": "at 43° to its shortest bond (to Tm)", "isotope": "17O", "quadrupole_coupling_size_MHz": 0.758, "highest_NQR_line_MHz": 0.219}, "O2": {"Vzz_1e21_V_per_m2": 3.73, "asymmetry": 0.64, "Vzz_axis": "at 15° to its shortest bond (to Si)", "isotope": "17O", "quadrupole_coupling_size_MHz": 2.31, "highest_NQR_line_MHz": 0.647}, "O3": {"Vzz_1e21_V_per_m2": 3.69, "asymmetry": 0.2, "Vzz_axis": "at 13° to its shortest bond (to Si)", "isotope": "17O", "quadrupole_coupling_size_MHz": 2.28, "highest_NQR_line_MHz": 0.679}, "O4": {"Vzz_1e21_V_per_m2": 4.25, "asymmetry": 0.27, "Vzz_axis": "towards a neighbouring Si", "isotope": "17O", "quadrupole_coupling_size_MHz": 2.63, "highest_NQR_line_MHz": 0.778}, "O5": {"Vzz_1e21_V_per_m2": 5.65, "asymmetry": 0.55, "Vzz_axis": "towards a neighbouring Si", "isotope": "17O", "quadrupole_coupling_size_MHz": 3.49, "highest_NQR_line_MHz": 0.996}}}, "ground_state": {"method": "r²SCAN", "program": "our DFT code", "energy_above_hull_meV_per_atom": 16, "magnetic_order_without_4f_moments": "none"}, "notes_on_the_results": {"notes": ["In 10²¹ V/m², Vzz comes out as −27.1 (asymmetry 0.29) at Tm1 and −20.4 (asymmetry 0.97) at Tm2. That isn't given as a value, since the 4f electrons are frozen as a round shell, which leaves out their own gradient.", "By Löwdin's projections, O2's p orbital along the axis of Vzz holds 1.63 electrons, and the two across it 1.74 each on average; O4's p orbital along the axis of Vzz holds 1.63 electrons, and the two across it 1.74 each on average; O5's p orbital along the axis of Vzz holds 1.61 electrons, and the two across it 1.76 each on average. These counts move charge from anions to cations, so they compare only between sites with like neighbours, and to about 0.03 electron. In our tests an imbalance of under 0.2 electron followed the gradient poorly.", "Where the asymmetry is near 1, Vzz's sign and axis say little.", "The remaining notes are on the crystal's structure and ground state.", "The crystal lies 16 meV per atom above another structure of this formula, one built by analogy with a form of Er₂SiO₅, in space group C2/c."]}, "run_times": {"this_property": ["Our DFT code, r²SCAN single point with electric field gradients (32 atoms, 96 k-points): 12 s on 16 vCPUs (AMD EPYC).", "Our DFT code, r²SCAN single point (32 atoms, 96 k-points): 21 s on 16 vCPUs (AMD EPYC).", "Together these used 8.8 vCPU-minutes."]}}